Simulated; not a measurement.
{"formula": "Ba3Hf2S7", "space_group": "I4/mmm", "property": "large polarons", "method": {"name": "r²SCAN+rVV10, by Fröhlich's model and Feynman's solution of it, from the band masses, the Born charges and the vibrations at Γ, with the response to a field in r²SCAN", "program": "dft", "known_error": "In our tests on six simple semiconductors and halides, the electrons' coupling lay within 20% of the value that follows from measurements in five (listed by Devreese, arXiv:cond-mat/0004497) and was half of it in CuCl (whose measured phonon we took from memory), and holes, edges of d or f bands and compounds of Pb, Bi or Po weren't tested."}, "notes": ["Spin–orbit coupling is left out. Where an edge is made of the levels of Hf, other than s levels, it can change that carrier's mass severalfold, and the other values change with the mass.", "Masses are in electron masses, at the polar phonons' energy from each band edge, and α is the Fröhlich coupling. The model leaves out short-range forces, which can trap a carrier whatever its α.", "Here k is in the reciprocal vectors of the cell that is given."], "caution": "Some of these results are doubtful; see the notes after them.", "structure": {"cell": {"a": 4.954, "c": 25.551}, "sites": [["Ba", "2a", 0, 0, 0], ["Ba", "4e", 0, 0, 0.1814], ["Hf", "4e", 0, 0, 0.4002], ["S", "2b", 0, 0, 0.5], ["S", "4e", 0, 0, 0.3024], ["S", "8g", 0, 0.5, 0.0958]], "relaxed_in": "r²SCAN+rVV10", "starting_structure": "a calculated one from the Alexandria database"}, "values": {"electron_frohlich_coupling": 1.51, "electron_polaron_binding_meV": 52, "electron_polaron_mass_m_e": 0.45, "hole_frohlich_coupling": 2.45, "hole_polaron_binding_meV": 85, "hole_polaron_mass_m_e": 1.5, "mean_longitudinal_polar_phonon_meV": 34}, "ground_state": {"method": "r²SCAN+rVV10", "program": "dft", "energy_above_hull_meV_per_atom": 5, "magnetic_order": "none"}, "notes_on_the_results": {"notes": ["ε∞ is 6.69 and ε₀ is 36.5, and 1/ε∞ − 1/ε₀, as a mean over directions, is 0.121. The longitudinal polar modes that screen most lie between 25 and 52 meV.", "Electrons, at Γ: the conductivity mass is 0.29, and α uses ⟨√m⟩² = 0.38. Summed over the polar modes, α is 1.51, and with a mean phonon of 34 meV the length √(ħ/2mω) is 17.1 Å. The polaron is bound by 52.4 meV, and its mass is 0.45. With the band's anisotropy, the coupling is taken to add to the polaron's mass as α = 2.21 would in a round band. By direction and band, the masses run from about 0.18 to 5.3 or more, so one mass stands for them only roughly.", "Holes, at the zone-boundary point k = (0.5, 0.5, 0): the conductivity mass is 0.83, and α uses ⟨√m⟩² = 0.97. Summed over the polar modes, α is 2.45, and with a mean phonon of 34 meV the length √(ħ/2mω) is 10.8 Å. The polaron is bound by 85.2 meV, and its mass is 1.5. With the band's anisotropy, the coupling is taken to add to the polaron's mass as α = 2.93 would in a round band. By direction and band, the masses run from about 0.51 to 3.2 or more, so one mass stands for them only roughly. Another valley at a point near k = (0.48, 0, 0), 0.13 eV further from the gap, is left out.", "With so narrow a calculated gap, ε∞ and a light band's mass can be far off, and the polarons' values with them.", "The remaining notes are on the crystal's structure and ground state.", "At its size, the gap in r²SCAN+rVV10 is typically 20 to 40% too narrow, by our tests, and can be under half the real one."]}, "run_times": {"this_property": ["r²SCAN+rVV10 finite-difference Γ-point phonons with their ground state (12 atoms, 100 k-points): 54 s on 16 vCPUs (AMD EPYC).", "r²SCAN DFPT permittivity and Born charges with their ground state (12 atoms, 100 k-points, further k-points of its own for the field's response): 45 s on 16 vCPUs (AMD EPYC).", "r²SCAN+rVV10 single point with band energies, 2 runs (12 atoms, 49 k-points): 6 s (bands at 49 k-points) and 7 s (bands at 42 k-points) on 16 vCPUs (AMD EPYC).", "r²SCAN+rVV10 single point with band energies, 3 runs (12 atoms, 49 k-points): from 13 s (bands at 21 k-points) to 23 s (bands at 22 k-points) on 4 vCPUs (Intel Xeon), summing to 55 s.", "Together these used 34 vCPU-minutes."]}}